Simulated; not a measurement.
{"formula": "MgSiAsP", "space_group": "I2_12_12_1", "property": "point defect", "of": {"defect": "Nb on Si's site"}, "method": {"name": "DD-RSH-CAM supercell at one k-point, with the atoms held where r²SCAN left them after a search in PBEsol, and corrected for its size", "program": "VASP 6.6.1, with our DFT code for the band gap and the permittivities, and pydefect 0.10.1 for the correction", "known_error": "Seventeen donors' levels were 0.19 eV from measured ones on average, but the six deeper than 0.1 eV were 0.4 off and the worst 1.7."}, "notes": ["Charges from +1 to −3 were calculated, in a supercell of 48 atoms whose images lie 10.6 Å apart. There, at one mean-value k-point, away from Γ, VASP relaxed 20 defect structures with PBEsol, and then, with r²SCAN, the best at each charge that the defect held. A relaxation stops, often at its first step in the second functional, once it is predicted to gain under 4 meV more in the first or 8 meV in the second, and that gain is counted. One that runs out of steps may have up to 50 meV left. The size correction (after Kumagai and Oba) uses a static permittivity of 10.3 to 10.7 by axis.", "VASP then ran DD-RSH-CAM on three of the defect's structures and on the perfect cell, with the atoms held. Those are the states that were stable in r²SCAN or might become so, with any other spin that lay lowest in PBEsol but that neither of the two could hold, and the hybrid hasn't tested any other charge. The valence-band top is the perfect cell's highest level, moved by r²SCAN's step from its k-point to the true top, and the gap of 2.0 eV is DD-RSH-CAM's by our DFT code. DD-RSH-CAM's share of exact exchange falls from 100% at short range to 12% at long range, which is the inverse of the crystal's electronic permittivity, and is half way between at 0.4 Å.", "Where Nb has a partly filled d or f shell, its levels are less sure, since its structures and spins come from semilocal functionals, and a hybrid too can misplace such a shell.", "Each charge's spin was chosen at a k-point that splits degenerate levels, and in PBEsol unless another came close there, so a higher one may be the true one. Only the nearest neighbours are listed, so longer bonds may be left out.", "The remaining notes are on the crystal's structure and ground state.", "The gap in r²SCAN is typically 20 to 30% too narrow, by our tests."], "structure": {"cell": {"a": 5.78, "b": 5.853, "c": 10.44}, "sites": [["Mg", "4c", 0, 0.25, 0.1172], ["Si", "4c", 0, 0.25, 0.621], ["As", "4a", 0.2838, 0, 0.25], ["P", "4b", 0.25, 0.5452, 0]], "relaxed_in": "r²SCAN", "starting_structure": "a calculated one, made by putting other elements into a structure from the Materials Project or the Crystallography Open Database and relaxing it with the learned potential PET-OMat"}, "values": {"host_band_gap_eV": 2.03, "stable_charges": [1, 0, -1], "transition_levels": [{"charges": "+1/0", "above_valence_band_eV": 0.8, "below_conduction_band_eV": 1.23}, {"charges": "0/-1", "above_valence_band_eV": 1.73, "below_conduction_band_eV": 0.3}]}, "ground_state": {"method": "r²SCAN", "program": "our DFT code", "energy_above_hull_meV_per_atom": 5, "magnetic_order": "none"}, "notes_on_the_results": {"notes": ["As the Fermi level rises through the gap, the defect's charge goes from +1 to 0, then −1. (+1/0) lies 0.80 eV above the valence-band top and 1.23 eV below the conduction-band bottom. (0/−1) lies 1.73 eV above the valence-band top and 0.30 eV below the conduction-band bottom.", "Counting from the valence-band top, the study from r²SCAN's energies, in HSE06's gap of 1.9 eV, has (+1/0) at 0.87 eV; (0/−1) at 1.77 eV. That puts (+1/0) 1.02 eV and (0/−1) 0.12 eV below HSE06's conduction-band bottom.", "At a charge of +1, it has 2 P at 2.40 Å and 2 As at 2.46 Å, where Si had 2 P at 2.26 Å and 2 As at 2.35 Å. At a charge of 0, with one unpaired electron and 83% of the atoms' spin on one Nb, it has 2 P at 2.42 Å and 2 As at 2.49 Å, where Si had 2 P at 2.26 Å and 2 As at 2.35 Å. At a charge of −1, with two unpaired electrons and 87% of the atoms' spin on one Nb, it has 2 P at 2.44 Å and 2 As at 2.53 Å, where Si had 2 P at 2.26 Å and 2 As at 2.35 Å."]}, "run_times": {"this_property": ["Our DFT code, r²SCAN DFPT permittivity and Born charges with their ground state (8 atoms, 96 k-points, further k-points of its own for the field's response): 24 s on 16 vCPUs (AMD EPYC).", "Our DFT code, RPA@r²SCAN dielectric matrix at one q-point with its ground state (8 atoms, 4 k-points, 737 empty bands, 150 eV screening cutoff): 13 s on 16 vCPUs (Intel Xeon).", "Our DFT code, DD-RSH-CAM single point (8 atoms, 4×4×4 k-mesh): 59 s on 16 vCPUs (Intel Xeon Platinum 8124M).", "Our DFT code, DD-RSH-CAM's screened stand-in single point with band energies (8 atoms, 4×4×4 k-mesh, bands at 3 k-points): 63 s on 16 vCPUs (Intel Xeon).", "Our DFT code, r²SCAN single point (8 atoms, 72 k-points): 10 s on 4 vCPUs (AMD EPYC).", "Our DFT code, HSE06 single point with band energies (8 atoms, 4×4×4 k-mesh, bands at 3 k-points): 42 s on 16 vCPUs (AMD EPYC).", "Our DFT code, r²SCAN single point with band energies (8 atoms, 5×5×5 k-mesh, bands at 4 k-points): 11 s on 4 vCPUs (AMD EPYC).", "Our DFT code, r²SCAN DFPT Γ-point phonons, permittivity and Born charges with their ground state (8 atoms, 96 k-points, further k-points of its own for the field's response): 31 s on 16 vCPUs (AMD EPYC).", "pydefect, finite-size charge corrections, 26 runs: 2 to 3 s each on 4 vCPUs (AMD EPYC), summing to 65 s.", "Its runs, timed or not, include those on the perfect crystal, and the semilocal search for the defect's structures."]}}